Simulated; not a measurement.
{"material": "TiN(001) on Hf-ended SrHfO₃(101) (orthorhombic perovskite structure)", "family": "metal films on oxides and halides", "design": {"metal": "TiN(001)", "substrate": "SrHfO3(101):Hf"}, "interface": "TiN(001) on Hf-ended SrHfO₃(101) (orthorhombic perovskite structure)", "metal_structure": "rock salt", "model": "A clean film on a clean face, at 0 K. It is strained to a common cell with at least six of its atoms to a layer, and never to a smaller one or a multiple of that, even where the two lattices match, so it usually meets the face at many different sites. The work of adhesion is the work to part them, or twice the metal's surface energy if that is less. The contact angle follows from it by the Young–Dupré equation.", "method": "r²SCAN+rVV10 with PAW at 450 eV, in the DFT code. The learned potential PET-MAD searched for the face's reconstruction and the film's placing, and DFT relaxed the lowest that it found, with the ceramic's lower half held and the film's outer layers rigid. There is no dipole correction. The metal's surface energy is for the film's own strain, by r²SCAN+rVV10, with its own PAW datasets and a smooth cutoff centred on 510 eV. The crystal was strained in the plane as the film is, and its planes' spacing was relaxed. A slab of eight such planes, with one cell in the plane and so no room to reconstruct, was relaxed, and counted from that crystal. With no strain that method gives 1.77 J/m², against 1.78 at 450 eV in the DFT code. Each material's crystal, the ceramic's surface energy and an insulator's band edges were calculated once beforehand, and aren't among this design's timed runs. The crystals and edges are from the DFT code, and a surface energy whose method isn't given above is from the DFT code.", "check_against_measurements": {"summary": "The work of adhesion was compared with published wetting, mostly read at second hand (Harding 1970, Ogino 1973, Li 1992, Gladkikh 2015, and others). Nearly all is of liquid drops, whose works were divided by 0.78, the median ratio of the liquids' measured tensions to the calculated surface energies. On 46 pairs, changes were 0.73 J/m² off, against 0.84 for predicting none, but changes of substrate alone were no better than predicting none, and Fe, Co and Ni on silica came out about 1 J/m² too low. So the least change is supported only for a change of metal. A single contact angle, fitted to all pairs, does better, at 0.60. Pairs that reacted in the laboratory were left out, though some are allowed here, such as Ti on MgO. The angle was not scored, and the height and the barrier are unchecked. Three pairs that were found later, on Y₂O₃ and BaTiO₃, were missed by 0.4 to 0.6 J/m², and leave those figures nearly as they are. Only 16 of the listed crystals were compared, so the rest are unchecked, as are films of Sb, Bi and compounds.", "properties": {"work of adhesion": {"bar": "missed, with an error in a change of 0.73 J/m² where at most 0.45 was allowed, and 73% of signs right where 80% were needed", "least_change_taken_as_resolved": "0.8 J/m²"}}, "failed": {"a work of adhesion's change between two substrates": "an error in a change of 0.68 J/m², against a bar of 0.45 and 0.60 for predicting no change"}}, "warnings": ["This face's ending names its highest atoms, or an ionic crystal's highest cation, which needn't make up its whole outer plane.", "The film is perfectly ordered, and none of its elements is let gather at a face. Its contact angle is only formal."], "caution": "Some of these results are doubtful; see the notes after them.", "work_of_adhesion_J_per_m2": 2.52, "work_to_part_J_per_m2": 2.52, "work_to_part_before_sides_relax_J_per_m2": 2.88, "work_to_part_by_PET_MAD_J_per_m2": 1.77, "given_back_as_sides_relax_J_per_m2": {"film": 0.23, "ceramic": 0.13}, "contact_angle_degrees": 53, "metal_surface_energy_J_per_m2": 1.57, "ceramic_surface_energy_mean_of_both_faces_J_per_m2": 1.5, "first_layer_above_highest_ceramic_atom_angstrom": 2.11, "first_layer_to_nearest_ceramic_atom": {"N–O": {"least_angstrom": 2.88, "mean_angstrom": 2.93, "film_atoms": 8, "film_atoms_near_the_least": 8, "near_means_within_angstrom": 0.35}, "N–Hf": {"least_angstrom": 2.2, "mean_angstrom": 2.95, "film_atoms": 8, "film_atoms_near_the_least": 4, "near_means_within_angstrom": 0.35}, "N–Sr": {"least_angstrom": 4.22, "mean_angstrom": 4.63, "film_atoms": 8, "film_atoms_near_the_least": 4, "near_means_within_angstrom": 0.35}, "Ti–O": {"least_angstrom": 2.11, "mean_angstrom": 2.25, "film_atoms": 8, "film_atoms_near_the_least": 8, "near_means_within_angstrom": 0.35}, "Ti–Hf": {"least_angstrom": 3.04, "mean_angstrom": 3.06, "film_atoms": 8, "film_atoms_near_the_least": 8, "near_means_within_angstrom": 0.35}, "Ti–Sr": {"least_angstrom": 4.59, "mean_angstrom": 4.65, "film_atoms": 8, "film_atoms_near_the_least": 8, "near_means_within_angstrom": 0.35}}, "in_the_top_angstrom_of_a_cell_of_the_bare_face": "8 O and 4 Hf", "area_angstrom2": 66.4, "film_principal_strains": [-0.0348, -0.0368], "angle_as_laid_between_film_shortest_in_plane_bond_and_face_shortest_repeat_degrees": 0.0, "k_mesh": [3, 3, 1], "electron_barrier_with_HSE06_edges_eV": 1.65, "ceramic_HSE06_gap_on_its_mesh_eV": 5.88, "barrier_range_over_the_middle_atoms_eV": 0.16, "barrier_definition": "The bulk's HSE06 conduction edge, lined up on the electrostatic potential at the slab's middle atoms, less the slab's r²SCAN+rVV10 Fermi level. The range is the span of those atoms' line-ups. That span is between single sites of a thin, relaxed slab, and isn't the mean's error. In 173 test designs the innermost atoms alone moved the mean by at most about 0.25 eV.", "bulk_HSE06_and_r2SCAN_edges_seconds_on_16_CPUs": 79, "crystals": ["SrHfO₃ is indexed in Pnma, with a = 5.781 Å, b = 8.139 Å, c = 5.754 Å, as DFT relaxed it. It started from the Materials Project's entry mp-3378, which PET-MAD relaxed first."], "structure_relaxed_by_PET_MAD": {"cell_angstrom": [[0.0, -8.139, 0.0], [8.156, 0.0, 0.0], [0.0, 0.0, 29.948]], "elements": ["O", "O", "O", "O", "Hf", "Hf", "Hf", "Hf", "O", "O", "O", "O", "Sr", "Sr", "O", "O", "O", "O", "Sr", "Sr", "O", "O", "O", "O", "Hf", "Hf", "Hf", "Hf", "O", "O", "O", "O", "Sr", "Sr", "O", "O", "O", "O", "Sr", "Sr", "O", "O", "O", "O", "Hf", "Hf", "Hf", "Hf", "O", "O", "O", "O", "Sr", "Sr", "O", "O", "O", "O", "Sr", "Sr", "Ti", "Ti", "Ti", "Ti", "Ti", "Ti", "Ti", "Ti", "N", "N", "N", "N", "N", "N", "N", "N", "Ti", "Ti", "Ti", "Ti", "Ti", "Ti", "Ti", "Ti", "N", "N", "N", "N", "N", "N", "N", "N", "Ti", "Ti", "Ti", "Ti", "Ti", "Ti", "Ti", "Ti", "N", "N", "N", "N", "N", "N", "N", "N", "Ti", "Ti", "Ti", "Ti", "Ti", "Ti", "Ti", "Ti", "N", "N", "N", "N", "N", "N", "N", "N"], "positions_angstrom": [[2.068, -2.036, 15.925], [4.116, -4.104, 15.887], [4.116, -8.113, 15.887], [6.188, -6.105, 15.904], [2.088, -0.013, 15.692], [6.149, -8.148, 15.686], [6.149, -4.062, 15.687], [2.088, -4.059, 15.692], [6.131, -2.035, 15.52], [0.039, -0.016, 15.688], [0.039, -4.062, 15.683], [2.063, -6.106, 15.579], [4.109, -6.105, 13.798], [-0.03, -6.104, 13.794], [2.237, -3.804, 13.694], [2.235, -0.267, 13.694], [5.964, -7.864, 13.691], [5.963, -4.346, 13.692], [0.156, -2.037, 13.692], [4.2, -2.034, 13.613], [6.419, -2.034, 12.032], [0.047, -4.402, 11.894], [0.047, -7.807, 11.892], [2.452, -6.104, 11.889], [6.181, -0.015, 11.608], [2.075, 0.004, 11.609], [2.076, -4.074, 11.609], [6.18, -4.055, 11.609], [1.719, -2.035, 11.455], [4.125, -0.328, 11.464], [4.125, -3.741, 11.465], [5.909, -6.104, 11.341], [8.139, -6.105, 9.743], [4.013, -6.105, 9.701], [6.409, -3.755, 9.592], [6.409, -0.316, 9.592], [1.866, -7.838, 9.585], [1.866, -4.372, 9.586], [4.247, -2.035, 9.549], [0.141, -2.035, 9.475], [2.399, -2.035, 7.832], [4.136, -4.447, 7.738], [4.136, -7.763, 7.739], [6.572, -6.105, 7.79], [2.1, -8.119, 7.498], [2.1, -4.092, 7.498], [6.171, -0.013, 7.513], [6.171, -4.058, 7.513], [5.749, -2.035, 7.35], [0.062, -0.373, 7.348], [0.062, -3.698, 7.348], [1.788, -6.105, 7.154], [4.154, -6.105, 5.717], [7.92, -6.105, 5.688], [2.281, -3.724, 5.5], [2.281, -0.348, 5.5], [6.045, -7.808, 5.519], [6.045, -4.402, 5.519], [0.37, -2.035, 5.574], [4.061, -2.036, 5.59], [2.076, -6.106, 18.116], [0.039, -4.069, 18.08], [6.165, -6.105, 18.037], [4.119, -4.073, 18.05], [2.075, -2.036, 18.049], [0.039, -8.143, 18.077], [6.157, -2.037, 18.135], [4.119, -8.138, 18.05], [0.046, -6.105, 18.049], [6.162, -4.061, 17.934], [4.118, -6.105, 18.071], [2.076, -4.079, 17.941], [0.034, -2.035, 18.051], [6.161, -8.151, 17.935], [4.122, -2.036, 18.068], [2.076, -8.133, 17.939], [2.077, -8.142, 20.118], [0.036, -6.107, 20.177], [6.155, -8.138, 20.118], [4.12, -6.107, 20.186], [2.077, -4.07, 20.119], [0.042, -2.037, 20.179], [6.154, -4.075, 20.117], [4.112, -2.037, 20.186], [2.079, -6.107, 20.19], [0.039, -4.073, 20.183], [6.157, -6.107, 20.182], [4.118, -4.072, 20.184], [2.079, -2.037, 20.188], [0.039, -8.142, 20.183], [6.157, -2.037, 20.195], [4.118, -8.142, 20.184], [2.079, -6.105, 22.336], [0.04, -4.07, 22.336], [6.158, -6.105, 22.336], [4.118, -4.07, 22.336], [2.079, -2.035, 22.336], [0.04, -8.14, 22.336], [6.158, -2.035, 22.336], [4.118, -8.14, 22.336], [0.04, -6.105, 22.336], [6.158, -4.07, 22.336], [4.118, -6.105, 22.336], [2.079, -4.07, 22.336], [0.04, -2.035, 22.336], [6.158, -8.14, 22.336], [4.118, -2.035, 22.336], [2.079, -8.14, 22.336], [2.079, -8.14, 24.448], [0.04, -6.105, 24.448], [6.158, -8.14, 24.448], [4.118, -6.105, 24.448], [2.079, -4.07, 24.448], [0.04, -2.035, 24.448], [6.158, -4.07, 24.448], [4.118, -2.035, 24.448], [2.079, -6.105, 24.448], [0.04, -4.07, 24.448], [6.158, -6.105, 24.448], [4.118, -4.07, 24.448], [2.079, -2.035, 24.448], [0.04, -8.14, 24.448], [6.158, -2.035, 24.448], [4.118, -8.14, 24.448]]}, "structure_relaxed_by_DFT": {"cell_angstrom": [[0.0, -8.139, 0.0], [8.156, 0.0, 0.0], [0.0, 0.0, 29.948]], "elements": ["O", "O", "O", "O", "Hf", "Hf", "Hf", "Hf", "O", "O", "O", "O", "Sr", "Sr", "O", "O", "O", "O", "Sr", "Sr", "O", "O", "O", "O", "Hf", "Hf", "Hf", "Hf", "O", "O", "O", "O", "Sr", "Sr", "O", "O", "O", "O", "Sr", "Sr", "O", "O", "O", "O", "Hf", "Hf", "Hf", "Hf", "O", "O", "O", "O", "Sr", "Sr", "O", "O", "O", "O", "Sr", "Sr", "Ti", "Ti", "Ti", "Ti", "Ti", "Ti", "Ti", "Ti", "N", "N", "N", "N", "N", "N", "N", "N", "Ti", "Ti", "Ti", "Ti", "Ti", "Ti", "Ti", "Ti", "N", "N", "N", "N", "N", "N", "N", "N", "Ti", "Ti", "Ti", "Ti", "Ti", "Ti", "Ti", "Ti", "N", "N", "N", "N", "N", "N", "N", "N", "Ti", "Ti", "Ti", "Ti", "Ti", "Ti", "Ti", "Ti", "N", "N", "N", "N", "N", "N", "N", "N"], "positions_angstrom": [[2.08, -2.035, 15.851], [4.125, -4.093, 15.812], [4.125, -8.117, 15.812], [6.196, -6.105, 15.84], [2.094, -0.014, 15.691], [6.158, -8.142, 15.682], [6.158, -4.068, 15.682], [2.094, -4.057, 15.69], [6.144, -2.035, 15.576], [0.047, -0.015, 15.623], [0.047, -4.056, 15.621], [2.074, -6.105, 15.639], [4.121, -6.105, 13.81], [-0.027, -6.105, 13.796], [2.248, -3.824, 13.668], [2.247, -0.246, 13.668], [5.965, -7.879, 13.667], [5.964, -4.331, 13.667], [0.168, -2.035, 13.716], [4.191, -2.036, 13.657], [6.454, -2.035, 12.008], [0.054, -4.426, 11.865], [0.054, -7.784, 11.865], [2.481, -6.105, 11.865], [6.184, -0.015, 11.618], [2.085, 0.003, 11.616], [2.085, -4.074, 11.616], [6.184, -4.056, 11.618], [1.722, -2.035, 11.434], [4.132, -0.336, 11.433], [4.132, -3.735, 11.433], [5.904, -6.105, 11.326], [8.139, -6.105, 9.743], [4.013, -6.105, 9.701], [6.409, -3.755, 9.592], [6.409, -0.316, 9.592], [1.866, -7.838, 9.585], [1.866, -4.372, 9.586], [4.247, -2.035, 9.549], [0.141, -2.035, 9.475], [2.399, -2.035, 7.832], [4.136, -4.447, 7.738], [4.136, -7.763, 7.739], [6.572, -6.105, 7.79], [2.1, -8.119, 7.498], [2.1, -4.092, 7.498], [6.171, -0.013, 7.513], [6.171, -4.058, 7.513], [5.749, -2.035, 7.35], [0.062, -0.373, 7.348], [0.062, -3.698, 7.348], [1.788, -6.105, 7.154], [4.154, -6.105, 5.717], [7.92, -6.105, 5.688], [2.281, -3.724, 5.5], [2.281, -0.348, 5.5], [6.045, -7.808, 5.519], [6.045, -4.402, 5.519], [0.37, -2.035, 5.574], [4.061, -2.036, 5.59], [2.083, -6.105, 17.971], [0.046, -4.068, 17.978], [6.169, -6.105, 17.949], [4.126, -4.073, 17.954], [2.085, -2.035, 17.959], [0.046, -8.142, 17.977], [6.161, -2.035, 17.993], [4.126, -8.137, 17.954], [0.05, -6.105, 18.013], [6.166, -4.067, 17.886], [4.124, -6.105, 18.031], [2.084, -4.071, 17.892], [0.042, -2.035, 18.015], [6.166, -8.143, 17.886], [4.126, -2.035, 18.031], [2.084, -8.139, 17.892], [2.085, -8.14, 20.008], [0.045, -6.105, 20.138], [6.163, -8.138, 20.008], [4.126, -6.105, 20.145], [2.085, -4.07, 20.008], [0.048, -2.035, 20.14], [6.163, -4.072, 20.008], [4.121, -2.035, 20.146], [2.085, -6.105, 20.1], [0.046, -4.07, 20.106], [6.164, -6.105, 20.108], [4.124, -4.07, 20.108], [2.084, -2.035, 20.112], [0.046, -8.14, 20.106], [6.163, -2.035, 20.106], [4.124, -8.14, 20.108], [2.085, -6.105, 22.28], [0.046, -4.07, 22.28], [6.163, -6.105, 22.28], [4.124, -4.07, 22.28], [2.085, -2.035, 22.28], [0.046, -8.14, 22.28], [6.163, -2.035, 22.28], [4.124, -8.14, 22.28], [0.046, -6.105, 22.28], [6.163, -4.07, 22.28], [4.124, -6.105, 22.28], [2.085, -4.07, 22.28], [0.046, -2.035, 22.28], [6.163, -8.14, 22.28], [4.124, -2.035, 22.28], [2.085, -8.14, 22.28], [2.085, -8.14, 24.392], [0.046, -6.105, 24.392], [6.163, -8.14, 24.392], [4.124, -6.105, 24.392], [2.085, -4.07, 24.392], [0.046, -2.035, 24.392], [6.163, -4.07, 24.392], [4.124, -2.035, 24.392], [2.085, -6.105, 24.392], [0.046, -4.07, 24.392], [6.163, -6.105, 24.392], [4.124, -4.07, 24.392], [2.085, -2.035, 24.392], [0.046, -8.14, 24.392], [6.163, -2.035, 24.392], [4.124, -8.14, 24.392]]}, "notes_on_the_results": {"warnings": ["To fit the cell, the film's area is reduced by over 5%. The metal's surface energy is that strained film's. The comparison with measurements used unstrained ones, so it doesn't test this one.", "The work to part, the contact angle and any cap on the work of adhesion are the strained film's too. A thick film or a drop would shed the strain, and its values would need a less strained cell."]}, "run_times": ["search of a film's placings with PET-MAD (124 atoms): 85 s on 16 vCPUs (AMD EPYC).", "r²SCAN+rVV10 relaxation of a slab, 5 runs (60 to 124 atoms): 88 to 405 s each on 16 vCPUs (AMD EPYC).", "r²SCAN+rVV10 levels of a slab (124 atoms): 68 s on 16 vCPUs (AMD EPYC).", "r²SCAN+rVV10 relaxation of a metal's crystal and slab, 2 runs (16 atoms): 34 to 81 s each on 16 vCPUs (AMD EPYC, Intel Xeon)."]}